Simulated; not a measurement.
{"formula": "Mg2Cr3VS8", "space_group": "R-3m", "property": "band gap and magnetic moments under pressure", "method": {"name": "r²SCAN, from cells of slightly less and more volume with the shape and atoms relaxed, at 0 K", "program": "dft", "known_error": "In our tests of r²SCAN on nine mostly stiff crystals without moments, the gap's dE/d ln V was on average 1.0 eV from the measured one and its dE/dP 7 meV per GPa, though a soft crystal's error per GPa can be many times that, and those tests say nothing of a magnet's slopes."}, "notes": ["The remaining notes are on the crystal's structure and ground state.", "r²SCAN can choose the wrong magnetic order, or give one to a crystal that really has none."], "caution": "The crystal's structure or ground state is in some doubt; see the notes after the results.", "structure": {"cell": {"a": 7.219, "c": 17.659}, "sites": [["Mg", "6c", 0, 0, 0.3754], ["Cr", "9d", 0.5, 0, 0.5], ["V", "3a", 0, 0, 0], ["S", "6c", 0, 0, 0.2375], ["S", "18h", 0.1509, 0.8491, 0.0883]], "relaxed_in": "r²SCAN", "starting_structure": "a calculated one from the Materials Project"}, "values": {"gap_slope_with_pressure_meV_per_GPa": -15.9, "gap_slope_with_log_volume_eV": 1.39, "least_direct_gap_slope_with_log_volume_eV": 1.16, "log_moment_slope_with_log_volume": 0.34, "hydrostatic_bulk_modulus_GPa": 87.4}, "ground_state": {"method": "r²SCAN", "program": "dft", "energy_above_hull_meV_per_atom": 19, "band_gap_eV": 0.35, "magnetic_order": "ferromagnetic", "kind_of_order_is_decided_in_this_method": false}, "notes_on_the_results": {"notes": ["With 1% less and more volume (steps of 0.01 in ln V), and the shape and atoms relaxed, in the same magnetic order, the pressure changes by +0.89 and −0.86 GPa, which is a bulk modulus of 87.4 GPa. Each 1% of volume changes a by 0.33% and c by 0.33%.", "The r²SCAN gap changes by −14 meV when squeezed and by +14 meV when stretched, so dE/d ln V is 1.39 eV and dE/dP is −15.9 meV per GPa.", "The least direct gap changes by −12 meV when squeezed and by +12 meV when stretched, so its dE/d ln V is 1.16 eV and its dE/dP is −13.3 meV per GPa.", "The integral of the spin density's size, which is 0.89 μB per atom, changes by −0.34% when squeezed and by +0.35% when stretched, so d ln m/d ln V is 0.34. The net moment doesn't change.", "The remaining notes are on the crystal's structure and ground state.", "The magnetic order is undecided, since an order that lay near or below parallel spins in rougher runs has no final run on this structure.", "A distortion to a lower symmetry strains the crystal by up to 0.6% and shifts atoms by up to 0.02 Å, which is averaged out in the structure that is given.", "Without a U, the gap in r²SCAN of a compound with moments on an open d shell can be several times too narrow."]}, "run_times": {"this_property": ["r²SCAN relaxation in a fixed cell, 7 runs (28 atoms, 75 k-points, spin-polarised): from 41 s (3 steps) to 4.9 min (4 steps) on 16 vCPUs, summing to 13 min.", "r²SCAN single point, 2 runs (14 atoms, 144 k-points, spin-polarised): 11 to 29 s each on 16 vCPUs.", "r²SCAN single point with band energies, 3 runs (14 atoms, 144 k-points, bands at 50 k-points, spin-polarised): 32 to 63 s each on 16 vCPUs (Intel Xeon), summing to 2.5 min.", "Together these used 4.3 vCPU-hours."]}}